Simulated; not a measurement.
{"formula": "La4Zn7Ge6", "space_group": "C2/m", "property": "orbital make-up of the electronic states", "method": {"name": "r²SCAN, with Löwdin's projections of the states", "program": "our DFT code", "known_error": "In our tests on 61 crystals, our DFT code and VASP agreed within 0.05 eV on a centre and 1 point on a share nine times in ten, but another choice of orbitals often changes a share by 10 to 60% of itself, and typically moves a centre by 0.1 eV, or by 0.3 for an early metal's d and 0.7 for a metal's p."}, "notes": ["Our DFT code projects the states on free atoms' orbitals, made orthogonal by Löwdin's method, and our own script averages over energy, so counts and shares are approximate.", "A shell's centre is the mean energy of the middle 80% of its filled states, over all its element's atoms, and its marks are the means around their 10% and 90% points. Its count includes its share of the bonds, so a formally empty shell has one too.", "In our tests against measurement (in arXiv:1505.05245 and arXiv:2007.11150), r²SCAN put the d states of Zn and Cd 1.6 to 3.2 eV too high.", "Energies are from the Fermi level, and states are counted down to −12 eV, or −17 for La 5d, Zn 3d, Ge 4s and Ge 4p. A shell may have gaps between its marks, so its centre is a mean and needn't be a level. Weight in a distant band can pull a mark far out, and the centre too.", "Densities of states are of both spins, and are converged to about 5%, except beside narrow peaks and in dips. Those at the Fermi level are averaged over about 0.1 eV, so beside a steep edge they take in its tail.", "The rest of the states lies in shells that aren't named, such as most elements' outer s, or in no orbital, as between the atoms. Most metals' empty p shells aren't projected on, so their neighbours' counts and shares take in part of that weight.", "The d shell of La is wide enough to take in part of the neighbours' states, so its weight in the filled states and at the Fermi level can be too high.", "The f shell of La is empty in the free atom, so its count is mixed in from other states, and its weight in the filled states and at the Fermi level depends much on the projection."], "structure": {"cell": {"a": 16.394, "b": 4.29, "c": 12.176, "beta": 123.59}, "sites": [["La", "4i", 0.1223, 0, 0.3409], ["La", "4i", 0.2336, 0, 0.1132], ["Zn", "2a", 0, 0, 0], ["Zn", "4i", 0.2062, 0, 0.6627], ["Zn", "4i", 0.4351, 0, 0.1059], ["Zn", "4i", 0.4665, 0, 0.3678], ["Ge", "4i", 0.1039, 0, 0.794], ["Ge", "4i", 0.3525, 0, 0.456], ["Ge", "4i", 0.3913, 0, 0.8572]], "relaxed_in": "r²SCAN", "starting_structure": "a guess, made by putting other elements into another crystal's structure, and relaxing or resizing it with learned potentials"}, "values": {"filled_shells": {"La 5d": {"electrons_per_atom": 2.4, "centre_eV": -2.61, "lower_mark_eV": -7.9, "upper_mark_eV": -0.4}, "La 4f": {"electrons_per_atom": 0.2, "centre_eV": -1.77, "lower_mark_eV": -5.5, "upper_mark_eV": -0.3}, "Zn 3d": {"electrons_per_atom": 9.9, "centre_eV": -7.66, "lower_mark_eV": -8.0, "upper_mark_eV": -7.3}, "Ge 4s": {"electrons_per_atom": 1.5, "centre_eV": -8.68, "lower_mark_eV": -10.2, "upper_mark_eV": -4.4}, "Ge 4p": {"electrons_per_atom": 3.5, "centre_eV": -2.66, "lower_mark_eV": -5.9, "upper_mark_eV": -1.0}}, "states_at_the_fermi_level_per_eV_per_atom": 0.35, "mean_states_per_eV_per_atom_in_ranges_from_the_fermi_level": {"−1.5 to 0 eV": 0.38, "−0.3 to 0 eV": 0.31, "0 to 0.3 eV": 0.31, "0 to 1.5 eV": 0.42}, "shares_at_the_fermi_level_percent": {"La 5d": 52, "Ge 4p": 22, "La 4f": 6, "Ge 4s": 1, "Zn 3d": 1, "the rest": 18}, "states_at_the_fermi_level_per_eV_per_atom_of_its_element": {"La 5d": 0.78, "La 4f": 0.085, "Zn 3d": 0.011, "Ge 4s": 0.014, "Ge 4p": 0.21}}, "ground_state": {"method": "r²SCAN", "program": "our DFT code", "energy_above_hull_meV_per_atom": 61, "magnetic_order": "none"}, "notes_on_the_results": {"notes": ["Within 1.5 eV of the Fermi level the density of states, per eV and atom and averaged over about 0.1 eV, is highest (0.67) at the lower end of that range. Within 1.5 eV of the Fermi level it is lowest (0.21) at −0.55 eV."]}, "run_times": {"this_property": ["Our DFT code, r²SCAN single point with density of states (17 atoms, 9×9×9 k-mesh, 16×16×16 k-mesh for the density of states): 3.1 min on 16 vCPUs (AMD EPYC)."]}}